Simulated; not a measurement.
{"formula": "SrCd5Cl12", "space_group": "C2/m", "property": "effective masses", "method": {"name": "r²SCAN+rVV10 without spin–orbit coupling or phonons, as the bare bands' conductivity masses, averaged over each edge's carriers at 300 K", "program": "The DFT code and BoltzTraP2 26.3.1", "known_error": "We have no test on bands as narrow as its holes', whose masses depend strongly on the functional, and whose real carriers often hop as small polarons, while in our tests the electrons' masses of 12 semiconductors were 8% off HSE06's."}, "notes": ["The layers lie in the ab plane.", "A carrier's mass is the harmonic mean over directions.", "The distance to the next band is the least at one k-point, among the states within 0.1 eV of the edge.", "The calculated cell is nearly 3 copies of a smaller one. That folds the bands, so the next band can be the same one, brought from another wavevector.", "The remaining notes are on the crystal's structure and ground state.", "The gap of a halide in r²SCAN+rVV10 is typically 25 to 35% too narrow, by our tests."], "caution": "Some of these results are doubtful; see the notes after them.", "structure": {"cell": {"a": 6.776, "b": 11.736, "c": 11.809, "beta": 101.03}, "sites": [["Sr", "2a", 0, 0, 0], ["Cd", "2d", 0, 0.5, 0.5], ["Cd", "4g", 0, 0.3333, 0], ["Cd", "4h", 0, 0.1665, 0.5], ["Cl", "4i", 0.1249, 0, 0.3779], ["Cl", "4i", 0.3179, 0, 0.8715], ["Cl", "8j", 0.1275, 0.3339, 0.3807], ["Cl", "8j", 0.2232, 0.1804, 0.1287]], "relaxed_in": "r²SCAN+rVV10", "starting_structure": "a calculated one from the Alexandria database"}, "values": {"electron_mass_mₑ": 0.43, "electron_masses_by_direction_mₑ": {"along a": 0.39, "along b": 0.39, "normal to the ab plane": 0.52}, "electron_mass_within_layers_mₑ": 0.39, "electron_density_of_states_mass_mₑ": 0.42, "effective_density_of_conduction_states_at_300_K_per_cm3": 6.8e+18, "distance_to_the_next_conduction_band_eV": 0.94, "hole_mass_mₑ": 7.1, "hole_masses_by_direction_mₑ": {"along c": 4.7, "normal to the bc plane": 8.8, "along b": 10}, "hole_mass_within_layers_mₑ": 9.3, "hole_density_of_states_mass_mₑ": 17, "effective_density_of_valence_states_at_300_K_per_cm3": 1.7e+21, "distance_to_the_next_valence_band_eV": 0.0}, "ground_state": {"method": "r²SCAN+rVV10", "program": "dft", "energy_above_hull_meV_per_atom": 31, "magnetic_order": "none"}, "notes_on_the_results": {"notes": ["A check of the slopes at some points suggests that the interpolation makes the holes about 9% too heavy."]}, "run_times": {"this_property": ["r²SCAN+rVV10 single point with band energies, 6 runs (18 atoms, 24 k-points): from 10 s (bands at 25 k-points) to 48 s (bands at 320 k-points) on 16 vCPUs (Intel Xeon), summing to 3.5 min.", "r²SCAN+rVV10 single point with band energies (18 atoms, 24 k-points, bands at 1 k-point): 22 s on 4 vCPUs (Intel Xeon).", "BoltzTraP2, band interpolation and Boltzmann transport (18 atoms, 12 bands, 584 irreducible k-points): 20 s on 4 vCPUs (AMD EPYC).", "Together these used 59 vCPU-minutes."]}}